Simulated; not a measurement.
{"formula": "RhPt4Cu3", "space_group": "I4/mmm", "property": "optical response and colour of a metal", "method": {"name": "r²SCAN", "program": "dft", "known_error": "In our tests on 21 metals, its reflectance near 633 nm missed the measured one by 4 percentage points in the median, but by 19 to 28 in copper, TiN and AuAl₂, and in an earlier test by 38 in VN."}, "notes": ["The spectrum is that of independent particles, without local fields or spin–orbit coupling. The free electrons' damping isn't calculated, but taken as 0.1 eV. The transitions between bands are smeared by 0.1 eV, and their lifetimes, which would smooth peaks and dips, are left out.", "A reflectance is a flat surface's at normal incidence, and the colour is that of its mirror reflection in daylight. They and ε are means over polarisations. The film is free-standing and has that mean ε, and the sunlight is AM1.5G. The sphere is far smaller than the wavelength, and a value for a range is a mean over photon energy.", "r²SCAN puts the filled d bands of Cu too high, so any transitions from them begin too low, in a true metal by some tenths of an eV.", "The lowest plasmon is taken as the first energy at which ε₁ rises through zero with an ε₂ under 2, or under 5 if that zero is sharp. The strongest peak of energy loss can lie far higher. Over 8 eV ε₁ often grazes zero, so the plasmon can be many eV wide, and another zero could have counted. Its energy hasn't been tested against measurement."], "structure": {"cell": {"a": 3.838, "c": 14.938}, "sites": [["Rh", "2a", 0, 0, 0], ["Pt", "8g", 0, 0.5, 0.1265], ["Cu", "2b", 0, 0, 0.5], ["Cu", "4e", 0, 0, 0.25]], "relaxed_in": "r²SCAN", "starting_structure": "a calculated one from the Alexandria database"}, "values": {"unscreened_plasma_energy_of_free_electrons_eV": 4.52, "least_unscreened_plasma_energy_over_polarisations_eV": 3.49, "polarisation_of_plasmon_and_onset": "across c", "lowest_plasmon_eV": 22.7, "interband_onset_eV": null, "reflectance_percent": {"450 nm": 67, "550 nm": 71, "633 nm": 73, "650 nm": 73}, "permittivity_at_633_nm": {"ε1": -18, "ε2": 26}, "interband_ε2": {"0.5 eV": 159, "0.75 eV": 94, "1 eV": 95, "1.25 eV": 52, "1.5 eV": 38, "2 eV": 25, "3 eV": 12, "5 eV": 4.6}, "plasmonic_quality_−ε1/ε2_at_633_nm": 0.69, "colour_CIELAB": {"L*": 88, "a*": -1, "b*": 3, "C*": 4}, "sunlight_absorbed_by_an_opaque_piece_percent": 26, "daylight_through_a_10_nm_film_percent": 17, "width_of_hyperbolic_range_eV": 0.0, "absorption_of_a_small_sphere_in_water_um2_per_um3": {"400 to 700 nm": 13, "700 to 1350 nm": 2.3}, "mean_interband_ε2_from_800_to_2500_nm": 81}, "ground_state": {"method": "r²SCAN", "program": "dft", "energy_above_hull_meV_per_atom": 20, "magnetic_order": "none"}, "notes_on_the_results": {"notes": ["The free electrons' plasma energy is 4.52 eV (5.0 across c and 3.5 along c). The plasmon is given for light polarised across c, where the crystal conducts best. That polarisation's ε₁ first rises through zero at 6.12 eV, but with an ε₂ of 4.1 that is too damped to count as a plasmon. With such a loss a zero counts only if its width is under a fifth of its energy, and this one's width is 4.35 eV. The lowest zero that is sharp, or has little loss, is the plasmon at 22.70 eV.", "For light polarised across c, the ε₂ of the transitions between bands is already over 1 at 0.3 eV, the lowest energy that is looked at, so no onset is given. A clear window, in which it stays under 1 just above the plasmon, is looked for only where the plasmon lies under 5 eV.", "At 633 nm, depending on the polarisation, it reflects 72% across c and 74% along c, a contrast of 2 points.", "The absorption of a small sphere of it in water has no strong, clear peak between 0.5 and 5 eV, but rises to 114 μm² per μm³ by 5 eV. The sphere's plasmon needs ε₁ near −3.5 and a small ε₂.", "From 6.49 eV to 7.64 eV, ε₁ is negative for one polarisation and positive for another, and that is the widest of several such stretches. But to count as hyperbolic it has to be larger in size than ε₂ in both, and no such range is 0.05 eV wide. Within that stretch it comes nearest at 7.22 eV, where ε is −0.40 + 3.6i across c and 0.42 + 3.7i along c."]}, "run_times": {"this_property": ["r²SCAN single point with independent-particle optics (8 atoms, 512 k-points, 134 bands, k·p interpolation between the k-points): 1.7 min on 4 vCPUs (AMD EPYC)."]}}